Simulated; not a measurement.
{"formula": "Cu2TiSb", "space_group": "P4/mmm", "property": "Bader charges", "method": {"name": "r²SCAN, with Bader's analysis of the density", "program": "our DFT code", "known_error": "In our tests on over 100 crystals, our DFT code's and VASP's mean charges of an element differed by 0.01 e in the median, and by about 0.3 e at most, in perchlorates, where our DFT code's match a calculation with all the electrons."}, "notes": ["A Bader charge is not an oxidation state: in a salt it's usually smaller, and in an alloy it also counts how the atoms share the space.", "Our own script averages the atoms' charges, and gives any maximum of the density on a bond between two like atoms of a non-metal or metalloid to those atoms.", "Electrons between the atoms, as in an electride, count as an atom's unless the density has a maximum there.", "The values leave out spin–orbit coupling."], "values": {"mean_charges_e": {"Cu": -0.33, "Ti": 1.27, "Sb": -0.61}, "mean_basin_volumes_Å3": {"Cu": 14.2, "Ti": 10.7, "Sb": 22.0}}, "structure": {"cell": {"a": 3.905, "c": 4.015}, "sites": [["Cu", "2e", 0, 0.5, 0.5], ["Ti", "1a", 0, 0, 0], ["Sb", "1c", 0.5, 0.5, 0]], "relaxed_in": "r²SCAN", "starting_structure": "a calculated one from the Alexandria database"}, "ground_state": {"method": "r²SCAN", "program": "our DFT code", "energy_above_hull_meV_per_atom": 120, "magnetic_order": "none"}, "run_times": {"this_property": ["Our DFT code, r²SCAN single point with Bader charges (4 atoms, 3,528 k-points): 22 s on 4 vCPUs (AMD EPYC)."]}}